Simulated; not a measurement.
{"property": "hyperfine couplings of a paramagnetic defect, as ESR and ENDOR would see them", "host": "β-Ga₂O₃", "formula": "Ga2O3", "defect": "Fe on a site of Ga next to S on a site of O", "symbol": "Fe_Ga–S_O", "charge": 0, "spin_S": "5/2", "lies_on": "site 1 of O's 3 kinds (3 Ga at a mean 1.91 Å in the crystal) and site 2 of Ga's 2 kinds (6 O at a mean 2.00 Å in the crystal)", "method": "Every coupling is calculated by DFT, and not measured, in the plane-wave PAW program VASP 6.6.1 (a patched build), with the tensors as in Szász, Hornos, Marsman and Gali (Phys. Rev. B 88, 075202). Each is under its method's name: the screened hybrid HSE06; DD-PBE0, an unscreened hybrid with a share of 1/ε∞ = 0.265 of exact exchange (with ε∞ from r²SCAN in our DFT code); the meta-GGA r²SCAN; or the GGA PBEsol. With less exact exchange a trapped carrier tends to spread further. The cell has 170 sites, on r²SCAN's lattice from our DFT code, with the Γ point alone, a cutoff of 405 eV and the PAW files Fe_pv, Ga_d_GW, O and S_GW. The starting structure and the spin came from an earlier search over sites, shapes and spins, in r²SCAN and HSE06 in our DFT code. HSE06 relaxed it at that spin, aiming at forces under 0.05 eV/Å. Each method was then made self-consistent at that one structure and spin, from HSE06's orbitals. The contact term includes VASP's perturbative term for the core's polarisation at Fe and O, which VASP finds with a GGA's potential in every method. It leaves out the frozen core's polarisation at Ga and S. No zero-field splitting is given, since this method can't give one for spins on heavier atoms or on separate anions. The calculation is scalar-relativistic, with no spin–orbit coupling, and so has no g shift and no orbital term. It has no vibrations either. Nuclear spins, moments and abundances are from EasySpin's table, after Stone (IAEA INDC(NDS)-0658 and 0650).", "lab_check": "For transition-metal guests' own nuclei, the method missed its check against 28 measured couplings: HSE06's median error in a coupling's size was 39%, with 8 within 30%. DD-PBE0's was 39%, r²SCAN's 51% and PBEsol's 48%. Even the 16 d³ and d⁵ ions of V to Fe, which have little orbital moment, were all too small in size in HSE06, by 30 to 57%. The 5 d⁷ and d⁸ ions of Co, Ni and Cu, whose orbital term is left out, were all too large, by 15 to 216%. For nuclei other than transition-metal guests' own, the method passed its check against 73 measured couplings of 45 centres: HSE06's median error in a coupling's size was 7%, with 65 within 30%. DD-PBE0's was 7%, r²SCAN's 10% and PBEsol's 19%. HSE06's median error in 16 measured quadrupole couplings' sizes was 8%, and 58 of 71 centres had the point group of their source's model. Signs weren't checked, and many of the measured values were read from abstracts or from others' tables. Another 8 measured centres have no finished calculation.", "known_error": "In tests in HSE06 on a few centres, the largest coupling of the atom with the most spin changed by up to 7% in a cell twice as large (5 centres, in SiC, AlN, Si₃N₄ and HfO₂), by up to 3% with a higher cutoff and finer grids (9 centres), and by under 1% when relaxed further (10). In the first two of those tests, weaker couplings changed by up to 11% and 6%. All of those were at the Γ point. For five more centres in smaller cells of InGaZnO₄, In₂O₃ and ZnO, three of them at a mean-value point, the higher cutoff and finer grids changed none by over 4%. In narrower gaps the spin reaches further, and the errors are larger: for Se⁺ in Si, in PBEsol, 512 sites on a mesh changed the nearest Si's coupling by about 20%, and a weaker one by over a factor of two. Each PAW file was tested on a few small radicals or free ions, against all-electron X2C in PySCF in the same functional, with the coupling's operator by our own code. Each isotope below has VASP's error in a for the worst test with s-like spin, and for the worst with pure p or d spin, whose a comes from polarisation alone, where there was such a test. Those errors are percentages of the all-electron HSE06 value, and a positive one lies on the side away from zero. With p or d spin, much of r²SCAN's and PBEsol's difference from HSE06 in a is this error in the core's treatment, so b and the atoms' spins compare the functionals more fairly. The field gradients weren't tested in that way. Quadrupole couplings of B, Zn, Ga, Ge and In may be somewhat off. Searching 61 defects again, with three times the random moves, found a lower state at 7 of their 183 stable charges (4%).", "definitions": "Couplings are for H = S·A·I, with the state's whole spin S, and include the sign of the isotope's magnetic moment. The isotropic part a is the contact term. The axial part b is half of the dipolar principal value of largest size, so an axial tensor has a + 2b along its axis and a − b across it. At g = 2, 28.0 MHz splits a line by 1 mT. Vzz is the electric field gradient's principal value of largest size, and η is |Vxx − Vyy|/|Vzz|. In the methods other than HSE06, b and Vzz are from the principal values whose axes lie nearest to HSE06's. An atom's spin is the net spin, in electrons, of all the space that is nearer to it than to any other atom, so a vacancy's is shared among its neighbours. The parts by angular momentum are those within its PAW sphere, which misses much of a diffuse orbital and can take in some of a neighbour's. Places are in Å from the defect's middle. They and the axes are in the Cartesian frame of the primitive cell below. A small v is a vacancy.", "notes": ["Spin lies in the d shell of Fe. Except in high-spin d⁵ and octahedral d³, the missing orbital term can change its couplings by up to a factor of three, or even their sign."], "structure_in_HSE06": {"in_words": "One Fe lies on a 6-fold site of Ga, with 5 O at 1.94 to 2.15 Å and 1 S at 2.31 Å. One S lies 0.44 Å from a 3-fold site of O, with 2 Ga at 2.18 to 2.28 Å, 1 Fe at 2.31 Å and 1 O at 2.82 Å. Those two atoms are 2.31 Å apart.", "atoms_as_element_x_y_z_spin": ["Fe -0.42 0.82 0.69 4.25", "S 0.42 -0.82 -0.69 0.14", "O -2.30 0.71 0.23 0.12", "O -0.03 2.29 -0.57 0.14", "O -0.53 2.30 2.05 0.09", "O 1.57 0.77 1.36 0.08", "O -0.52 -0.84 2.05 0.07", "Ga -0.57 -0.81 -2.63 0.01", "Ga -0.40 -2.44 0.70 0.00"]}, "spin_on_all_atoms_by_element": {"HSE06": {"Fe": 4.25, "Ga": 0.04, "O": 0.57, "S": 0.14}, "DD-PBE0": {"Fe": 4.26, "Ga": 0.04, "O": 0.56, "S": 0.13}, "r²SCAN": {"Fe": 4.13, "Ga": 0.05, "O": 0.66, "S": 0.15}, "PBEsol": {"Fe": 3.98, "Ga": 0.08, "O": 0.77, "S": 0.17}}, "isotopes": {"⁵⁷Fe": {"I": "1/2", "γ/2π_MHz/T": 1.379, "natural_abundance_percent": 2.119, "tests_on_radicals": {"with pure d spin": {"all_electron_a_in_HSE06_MHz": -40.0, "VASP's_error_percent": {"HSE06": -3, "r²SCAN": 23, "PBEsol": 2}}}}, "³³S": {"I": "3/2", "γ/2π_MHz/T": 3.272, "Q_barn": -0.0678, "natural_abundance_percent": 0.76, "tests_on_radicals": {"with s-like spin": {"all_electron_a_in_HSE06_MHz": 230, "VASP's_error_percent": {"HSE06": 1, "r²SCAN": -3, "PBEsol": 3}}, "with pure p spin": {"all_electron_a_in_HSE06_MHz": 34.3, "VASP's_error_percent": {"HSE06": -1, "r²SCAN": -18, "PBEsol": 18}}, "VASP's_error_in_b_in_HSE06_percent": 0}}, "¹⁷O": {"I": "5/2", "γ/2π_MHz/T": -5.774, "Q_barn": -0.0256, "natural_abundance_percent": 0.038, "tests_on_radicals": {"with s-like spin": {"all_electron_a_in_HSE06_MHz": -275, "VASP's_error_percent": {"HSE06": 3, "r²SCAN": 15, "PBEsol": 6}}, "with pure p spin": {"all_electron_a_in_HSE06_MHz": -58.8, "VASP's_error_percent": {"HSE06": 5, "r²SCAN": 69, "PBEsol": 19}}, "VASP's_error_in_b_in_HSE06_percent": 2}}, "⁶⁹Ga": {"I": "3/2", "γ/2π_MHz/T": 10.248, "Q_barn": 0.171, "natural_abundance_percent": 60.108, "tests_on_radicals": {"with s-like spin": {"all_electron_a_in_HSE06_MHz": 1783, "VASP's_error_percent": {"HSE06": -1, "r²SCAN": -3, "PBEsol": 0}}, "with pure p spin": {"all_electron_a_in_HSE06_MHz": -310, "VASP's_error_percent": {"HSE06": 22, "r²SCAN": 31, "PBEsol": 5}}, "VASP's_error_in_b_in_HSE06_percent": -2}}}, "about_the_shells": "No symmetry was imposed on the runs. The approximate point group has those of the crystal's operations that keep the nearby atoms within 0.07 Å (0.2 Å in a flexible network, if its bonds match), and the main spins and their couplings within 15%, in HSE06 or on a mesh if one was run. Spins and tensors are averaged over it, since the supercell and its k-point often have less symmetry than the defect. Where they split like nuclei by more than that, the group found is too low. A shell is the nuclei of one element that lie about as far from the defect's middle and whose principal values match within about 5% of the largest, by symmetry or by chance. Its values are their mean, and its place, neighbours and axis are those of one of them. Only the defect's own atoms, those with the most spin and the most strongly coupled are given, and none that lies nearly as close to the defect's image in the next cell. The values are for one frozen structure, whose spin can be gathered on fewer atoms than ESR finds. A real centre that hops or tunnels between like distortions shows their average, and one on another of the host's sites may differ.", "approximate_point_group": "C1", "shells": [{"nucleus": "⁵⁷Fe", "count": 1, "role": "the defect's own and the one with the most spin in HSE06", "place_Å": "-0.42 0.82 0.69", "neighbours": "5 O at 1.94 to 2.15 Å and 1 S at 2.31 Å", "spin_on_each_atom": {"HSE06": 4.247, "DD-PBE0": 4.26, "r²SCAN": 4.13, "PBEsol": 3.98}, "spin_in_its_sphere_in_HSE06": {"s": 0.013, "p": 0.02, "d": 4.172}, "isotropic_a_MHz": {"HSE06": -20.0, "DD-PBE0": -20.4, "r²SCAN": -15.8, "PBEsol": -15.5}, "core's_part_of_a_in_HSE06_MHz": -29.4, "axial_b_MHz": {"HSE06": -0.38, "DD-PBE0": -0.38, "r²SCAN": -0.39, "PBEsol": -0.44}, "principal_values_in_HSE06_MHz": [-20.8, -19.7, -19.6], "axis_of_b_in_HSE06": "-0.36 0.63 0.69"}, {"nucleus": "³³S", "count": 1, "role": "the defect's own", "place_Å": "0.42 -0.82 -0.69", "from_the_nearest_atom_with_the_most_spin_Å": 2.31, "neighbours": "2 Ga at 2.18 to 2.28 Å and 1 Fe at 2.31 Å", "spin_on_each_atom": {"HSE06": 0.136, "DD-PBE0": 0.134, "r²SCAN": 0.154, "PBEsol": 0.167}, "spin_in_its_sphere_in_HSE06": {"s": 0.008, "p": 0.087}, "isotropic_a_MHz": {"HSE06": 6.74, "DD-PBE0": 6.74, "r²SCAN": 7.91, "PBEsol": 6.53}, "axial_b_MHz": {"HSE06": 2.55, "DD-PBE0": 2.54, "r²SCAN": 2.57, "PBEsol": 2.37}, "principal_values_in_HSE06_MHz": [11.8, 4.53, 3.84], "axis_of_b_in_HSE06": "-0.37 0.78 0.50", "quadrupole_coupling_eQVzz/h_MHz": {"HSE06": -7.99, "DD-PBE0": -8.01, "r²SCAN": -7.86, "PBEsol": -7.9}, "η_in_HSE06": 0.79}, {"nucleus": "¹⁷O", "count": 1, "place_Å": "-0.03 2.29 -0.57", "from_the_nearest_atom_with_the_most_spin_Å": 1.97, "neighbours": "2 Ga at 1.83 to 1.93 Å and 1 Fe at 1.97 Å", "spin_on_each_atom": {"HSE06": 0.135, "DD-PBE0": 0.133, "r²SCAN": 0.153, "PBEsol": 0.173}, "spin_in_its_sphere_in_HSE06": {"s": 0.009, "p": 0.107}, "isotropic_a_MHz": {"HSE06": -15.1, "DD-PBE0": -15.1, "r²SCAN": -17.3, "PBEsol": -15.5}, "core's_part_of_a_in_HSE06_MHz": 3.54, "axial_b_MHz": {"HSE06": -2.73, "DD-PBE0": -2.73, "r²SCAN": -2.71, "PBEsol": -2.28}, "principal_values_in_HSE06_MHz": [-20.5, -13.6, -11.0], "axis_of_b_in_HSE06": "0.25 0.81 -0.53", "quadrupole_coupling_eQVzz/h_MHz": {"HSE06": 4.41, "DD-PBE0": 4.4, "r²SCAN": 4.15, "PBEsol": 4.03}, "η_in_HSE06": 0.84}, {"nucleus": "¹⁷O", "count": 1, "place_Å": "-2.30 0.71 0.23", "from_the_nearest_atom_with_the_most_spin_Å": 1.94, "neighbours": "2 Ga at 1.84 Å and 1 Fe at 1.94 Å", "spin_on_each_atom": {"HSE06": 0.121, "DD-PBE0": 0.119, "r²SCAN": 0.139, "PBEsol": 0.16}, "spin_in_its_sphere_in_HSE06": {"s": 0.009, "p": 0.092}, "isotropic_a_MHz": {"HSE06": -16.2, "DD-PBE0": -16.2, "r²SCAN": -18.7, "PBEsol": -17.1}, "core's_part_of_a_in_HSE06_MHz": 2.98, "axial_b_MHz": {"HSE06": -1.7, "DD-PBE0": -1.72, "r²SCAN": -1.57, "PBEsol": -1.13}, "principal_values_in_HSE06_MHz": [-19.6, -16.1, -12.9], "quadrupole_coupling_eQVzz/h_MHz": {"HSE06": 5.73, "DD-PBE0": 5.73, "r²SCAN": 5.44, "PBEsol": 5.24}, "η_in_HSE06": 0.23}, {"nucleus": "¹⁷O", "count": 1, "place_Å": "1.57 0.77 1.36", "from_the_nearest_atom_with_the_most_spin_Å": 2.1, "neighbours": "3 Ga at 1.88 to 2.10 Å and 1 Fe at 2.10 Å", "spin_on_each_atom": {"HSE06": 0.085, "DD-PBE0": 0.084, "r²SCAN": 0.093, "PBEsol": 0.1}, "spin_in_its_sphere_in_HSE06": {"s": 0.006, "p": 0.069}, "isotropic_a_MHz": {"HSE06": -10.4, "DD-PBE0": -10.4, "r²SCAN": -11.8, "PBEsol": -10.7}, "core's_part_of_a_in_HSE06_MHz": 2.28, "axial_b_MHz": {"HSE06": -3.15, "DD-PBE0": -3.14, "r²SCAN": -3.32, "PBEsol": -3.25}, "principal_values_in_HSE06_MHz": [-16.7, -7.5, -7.05], "axis_of_b_in_HSE06": "0.91 0.01 0.41", "quadrupole_coupling_eQVzz/h_MHz": {"HSE06": -2.74, "DD-PBE0": -2.74, "r²SCAN": -2.66, "PBEsol": -2.7}, "η_in_HSE06": 0.64}, {"nucleus": "¹⁷O", "count": 1, "place_Å": "-0.52 -0.84 2.05", "from_the_nearest_atom_with_the_most_spin_Å": 2.15, "neighbours": "3 Ga at 1.86 to 2.10 Å and 1 Fe at 2.15 Å", "spin_on_each_atom": {"HSE06": 0.072, "DD-PBE0": 0.071, "r²SCAN": 0.08, "PBEsol": 0.086}, "spin_in_its_sphere_in_HSE06": {"s": 0.006, "p": 0.056}, "isotropic_a_MHz": {"HSE06": -10.3, "DD-PBE0": -10.3, "r²SCAN": -11.8, "PBEsol": -11.1}, "core's_part_of_a_in_HSE06_MHz": 1.82, "axial_b_MHz": {"HSE06": -2.55, "DD-PBE0": -2.54, "r²SCAN": -2.67, "PBEsol": -2.55}, "principal_values_in_HSE06_MHz": [-15.4, -7.83, -7.62], "axis_of_b_in_HSE06": "-0.01 0.77 -0.64", "quadrupole_coupling_eQVzz/h_MHz": {"HSE06": -2.28, "DD-PBE0": -2.27, "r²SCAN": -2.18, "PBEsol": -2.26}, "η_in_HSE06": 0.32}, {"nucleus": "¹⁷O", "count": 1, "place_Å": "-0.53 2.30 2.05", "from_the_nearest_atom_with_the_most_spin_Å": 2.01, "neighbours": "3 Ga at 1.86 to 2.10 Å and 1 Fe at 2.01 Å", "spin_on_each_atom": {"HSE06": 0.094, "DD-PBE0": 0.093, "r²SCAN": 0.104, "PBEsol": 0.113}, "spin_in_its_sphere_in_HSE06": {"s": 0.006, "p": 0.073}, "isotropic_a_MHz": {"HSE06": -9.22, "DD-PBE0": -9.26, "r²SCAN": -10.6, "PBEsol": -8.65}, "core's_part_of_a_in_HSE06_MHz": 2.47, "axial_b_MHz": {"HSE06": -2.61, "DD-PBE0": -2.61, "r²SCAN": -2.66, "PBEsol": -2.46}, "principal_values_in_HSE06_MHz": [-14.5, -6.79, -6.42], "axis_of_b_in_HSE06": "-0.01 0.78 0.63", "quadrupole_coupling_eQVzz/h_MHz": {"HSE06": -2.6, "DD-PBE0": -2.59, "r²SCAN": -2.54, "PBEsol": -2.63}, "η_in_HSE06": 0.32}, {"nucleus": "⁶⁹Ga", "count": 1, "place_Å": "-0.47 2.24 -2.35", "from_the_nearest_atom_with_the_most_spin_Å": 3.35, "neighbours": "4 O at 1.83 to 1.86 Å", "spin_on_each_atom": {"HSE06": 0.006, "DD-PBE0": 0.005, "r²SCAN": 0.007, "PBEsol": 0.01}, "spin_in_its_sphere_in_HSE06": {"s": 0.002, "p": 0.003, "d": 0.002}, "isotropic_a_MHz": {"HSE06": 5.59, "DD-PBE0": 5.47, "r²SCAN": 7.57, "PBEsol": 10.9}, "axial_b_MHz": {"HSE06": 0.71, "DD-PBE0": 0.7, "r²SCAN": 0.74, "PBEsol": 0.83}, "principal_values_in_HSE06_MHz": [7.02, 5.16, 4.6], "axis_of_b_in_HSE06": "0.23 -0.05 0.97", "quadrupole_coupling_eQVzz/h_MHz": {"HSE06": -14.7, "DD-PBE0": -14.7, "r²SCAN": -14.3, "PBEsol": -14.3}, "η_in_HSE06": 0.75}], "agreement_between_methods": {"about": "Each is against HSE06. The overlap is 1 − Σ|s − s′|/Σ(|s| + |s′|) over all atoms, and is 1 where their spins are the same. The counts and the mean are over the shells above that have a principal value of 5 MHz or more in HSE06, and the mean is of the changes' sizes, in the principal value whose axis lies nearest to that of HSE06's largest. DD-PBE0 has nearly HSE06's share of exact exchange in this host, so their agreement is little test.", "DD-PBE0": {"overlap_of_the_atoms'_spins": 1.0, "shells_with_the_same_sign_of_a": "8 of 8", "same_strongest_shell": true, "mean_change_in_the_largest_principal_value_percent": 1}, "r²SCAN": {"overlap_of_the_atoms'_spins": 0.98, "shells_with_the_same_sign_of_a": "8 of 8", "same_strongest_shell": false, "mean_change_in_the_largest_principal_value_percent": 14}, "PBEsol": {"overlap_of_the_atoms'_spins": 0.95, "shells_with_the_same_sign_of_a": "8 of 8", "same_strongest_shell": false, "mean_change_in_the_largest_principal_value_percent": 15}}, "host_crystal": {"space_group": "C2/m", "primitive_cell_Å": ["0.0000 3.0398 0.0000", "-1.3888 0.0000 5.6410", "6.1283 -1.5199 0.0022"], "supercell_matrix": [[-2, -2, -1], [-4, 1, 0], [1, -1, -2]], "nearest_image_Å": 12.6}, "run_times": ["a rough start in PBEsol or PBEsol+U, an HSE06 relaxation, and the couplings in HSE06 and then in the three other methods, in VASP (170 atoms): 8,168 s on 32 vCPUs (AMD EPYC)."]}